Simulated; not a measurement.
{"formula": "La2NiPt0.25Ti0.75O6", "space_group": "P2_1/c", "property": "random alloy", "of": {"alloy": "La2NiPt1-xTixO6", "x": 0.75}, "method": {"name": "r²SCAN+U (U = 2.4 eV on Ni and 1.4 eV on Ti) on a special quasirandom cell of 120 atoms, at 0 K and without the entropy of mixing; the gap is HSE06's without spin–orbit coupling, from that cell's highest filled level to its lowest empty one", "program": "The DFT code, and icet 4.0 for the arrangement", "known_error": "In our tests on 44 magnetic insulators of 3d metals, HSE06 missed the measured gap, mostly an edge of absorption, by 0.7 eV on average, and was usually too wide."}, "notes": ["The gap is that of one small arrangement, whose outermost levels may lie on a few atoms, so it can differ in a larger cell.", "In our tests two codes' mixing energies differed by up to 1.3 meV per atom, which here would be 0.07 eV in the interaction parameter.", "r²SCAN+U can choose the wrong magnetic order for an end member, or give one to a crystal that really has none.", "Spin–orbit coupling is left out, which may narrow the gap.", "The cell holds only 3 Pt atoms, so it is a rough stand-in for a random alloy.", "The distances are means over each shared site's 6 nearest atoms."], "values": {"band_gap_eV": 4.02, "mixing_energy_meV_per_atom": -0.2, "interaction_parameter_eV_per_shared_site": -0.009, "formation_energy_eV_per_atom": -3.053, "net_spin_moment_μB_per_atom": 0.0, "mean_sizes_of_spin_moments_in_atomic_spheres_μB": {"Ni": 1.68}, "density_g_per_cm3": 7.01, "volume_Å3_per_atom": 12.26, "volume_above_vegards_law_percent": 0.0, "mean_nearest_neighbour_distances_Å": {"Pt–O": 2.02, "Ti–O": 1.96}}, "structure": {"cell": {"a": 5.561, "b": 5.601, "c": 9.633, "beta": 125.23}, "sites": [["La", "4e", 0.2416, 0.0382, 0.7493], ["Ni", "2a", 0, 0, 0], [{"Pt": 0.25, "Ti": 0.75}, "2d", 0.5, 0, 0.5], ["O", "4e", 0.1766, 0.2065, 0.4584], ["O", "4e", 0.2513, 0.7177, 0.4568], ["O", "4e", 0.3352, 0.0181, 0.2557]], "relaxed_in": "r²SCAN+U", "starting_structure": "one between the relaxed La2NiPtO6 and La2NiTiO6, both begun in the structure of La2NiPtO6, which is a calculated one from the Open Quantum Materials Database"}, "ground_state": {"method": "r²SCAN+U", "program": "dft", "energy_above_hull_meV_per_atom": 0}, "notes_on_the_results": {"notes": ["The cell's spins were started in the antiferromagnetic order that was found for La2NiTiO6. No other start was tried, so a lower state may exist, and a real alloy's spins may be disordered. The mixing energy is taken from each end member's own lowest state, which for La2NiPtO6 is antiferromagnetic.", "The structure is the supercell's average, in La2NiPtO6's symmetry, and the atoms lie up to 0.08 Å from its sites. A learned potential took the relaxation's first steps, and DFT finished it.", "The formation energy is relative to double hcp La, Ni's fitted energy, Ti's fitted energy, fcc Pt and O₂'s fitted energy."]}, "run_times": {"this_property": ["r²SCAN+U single point, 4 runs (20 atoms): from 9 s (36 k-points, light settings) to 22 s (36 k-points, spin-polarised) on 4 vCPUs (AMD EPYC), summing to 62 s.", "r²SCAN+U single point, 10 runs (spin-polarised): from 9 s (20 atoms, 36 k-points, light settings) to 52 s (40 atoms, 80 k-points) on 16 vCPUs, summing to 3.5 min.", "r²SCAN+U relaxation (20 atoms, 36 k-points, spin-polarised, 6 steps): 11 s on 16 vCPUs (AMD EPYC).", "r²SCAN+U single point with band energies, 4 runs (40 atoms, spin-polarised): from 30 s (12 k-points, bands at 12 k-points) to 84 s (80 k-points, bands at 38 k-points) on 16 vCPUs (AMD EPYC), summing to 4.2 min.", "r²SCAN+U+SOC single point with band energies (40 atoms, 12 k-points, bands at 12 k-points): 6.3 min on 16 vCPUs (AMD EPYC).", "The learned potential PET-OMat, first guess at the structure, which DFT may not use (20 atoms): 7 s on 4 vCPUs (AMD EPYC).", "r²SCAN+U single point, 4 runs (20 atoms): from 8 s (36 k-points, light settings) to 18 s (36 k-points, spin-polarised) on 4 vCPUs (AMD EPYC), summing to 60 s.", "r²SCAN+U single point, 11 runs (spin-polarised): from 8 s (20 atoms, 36 k-points, light settings) to 11 min (120 atoms, 32 k-points) on 16 vCPUs (AMD EPYC), summing to 14 min.", "r²SCAN+U relaxation, 2 runs (spin-polarised, 5 steps): 10 s (20 atoms, 36 k-points) and 4.0 min (120 atoms, 8 k-points) on 16 vCPUs (AMD EPYC).", "r²SCAN+U single point with band energies, 5 runs (spin-polarised): from 53 s (40 atoms, 80 k-points, bands at 27 k-points) to 18 min (120 atoms, 32 k-points, bands at 45 k-points) on 16 vCPUs (AMD EPYC), summing to 48 min.", "The learned potential PET-OMat, relaxations of the shaken end members, with the choice of their supercell (120 atoms): 40 s on 4 vCPUs (AMD EPYC).", "icet and the learned potential PET-OMat, search for a special quasirandom structure, and its relaxation to start DFT from (120 atoms): 51 s on 4 vCPUs (AMD EPYC).", "HSE06 single point with band energies (120 atoms, 4 k-points, bands at 3 k-points, spin-polarised): 7.9 min on 32 vCPUs (AMD EPYC).", "Together these used 26 vCPU-hours.", "Of these, the runs added for a random alloy's supercell (methods run: r²SCAN+U, a learned potential, HSE06) used 24 vCPU-hours.", "A calculation may also rest on runs that weren't added for it.", "Its runs, timed or not, include those on its pure end members."]}}